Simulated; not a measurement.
{"formula": "Ra2AcNbO6", "space_group": "C2/m", "property": "spin–orbit splittings at the band edges", "method": {"name": "r²SCAN with spin–orbit coupling", "program": "dft", "known_error": "In our tests on 11 semiconductors with no atom heavier than tellurium, r²SCAN's split-off energies were typically 5% under the measured ones (in Carrier and Wei, arXiv:cond-mat/0403409), while its gaps are usually too narrow, and its spin splittings have had only one test against measurement (Sakano et al., arXiv:1205.3005)."}, "notes": ["The bands, and so the gap, were made self-consistent with spin–orbit coupling, with no atom moved.", "The crystal has an inversion, which with time reversal keeps every level twofold, so no band's spins are split.", "Coordinates of k are in the reciprocal axes of the conventional cell.", "The remaining notes are on the crystal's structure and ground state.", "Nearly all the compounds of Ra from which the hull is built are copies of like elements' compounds, so a missing competing phase is likelier than usual.", "In a wide-gap oxide of Ti, V, Nb, Ta, Mo or W, the gap in r²SCAN is typically 0 to 15% below the measured edge of absorption, by our tests.", "With spin–orbit coupling a gap in r²SCAN is usually too narrow, so it needn't be nearer the real one than the gap without."], "values": {"r²SCAN_gap_without_the_coupling_eV": 3.51, "r²SCAN_gap_with_the_coupling_eV": 3.4, "valence_top_at": "near k = (0.77, 0.28, −0.71)", "conduction_bottom_at": "zone-boundary point k = (1, 0, 0)", "valence_spin_splitting_meV": 0, "valence_spin_splitting_coefficient_α_eV_Å": 0, "conduction_spin_splitting_meV": 0, "conduction_spin_splitting_coefficient_α_eV_Å": 0}, "structure": {"cell": {"a": 10.788, "b": 6.233, "c": 6.314, "beta": 125.14}, "sites": [["Ra", "4i", 0.2476, 0, 0.7422], ["Ac", "2a", 0, 0, 0], ["Nb", "2d", 0, 0.5, 0.5], ["O", "4i", 0.2772, 0, 0.2151], ["O", "8j", 0.0344, 0.2726, 0.3131]], "relaxed_in": "r²SCAN", "starting_structure": "a guess, made by putting other elements into another crystal's structure, with its cell estimated from like compounds, by learned potentials and a fit to DFT's volumes"}, "ground_state": {"method": "r²SCAN", "program": "dft", "energy_above_hull_meV_per_atom": 0, "magnetic_order": "none"}, "notes_on_the_results": {"notes": ["Without the coupling, neither edge is a threefold level that lies clear of the other bands, so no split-off energy is given."]}, "run_times": {"this_property": ["r²SCAN+SOC single point with band energies (10 atoms, 60 k-points, with a search for the band edges over many further k-points): 2.3 min on 16 vCPUs (AMD EPYC)."]}}